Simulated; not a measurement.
{"formula": "YScSi2", "space_group": "Amm2", "property": "electric field gradients and quadrupole couplings", "method": {"name": "r²SCAN", "program": "dft", "known_error": "In our tests on 74 crystals, 83 quadrupole couplings of various elements lay typically 10% from the measured ones, and within 25% four times in five, though small ones can be far off."}, "notes": ["The gradients are for atoms at rest. Vzz is the tensor's principal value of largest size. A coupling is the size of eQVzz/h, for the isotope's tabulated quadrupole moment Q (Stone, IAEA, INDC(NDS)-0833, 2021). A site's number counts its element's sites in the structure's order."], "caution": "Some of these results are doubtful; see the notes after them.", "values": {"sites": {"Y": {"Vzz_1e21_V_per_m2": -1.91, "asymmetry": 0.49}, "Sc": {"Vzz_1e21_V_per_m2": -0.45, "asymmetry": 0.7, "Vzz_axis": "along a", "isotope": "45Sc", "quadrupole_coupling_size_MHz": 2.42, "highest_NQR_line_MHz": 0.492}, "Si1": {"Vzz_1e21_V_per_m2": 2.21, "asymmetry": 0.98}, "Si2": {"Vzz_1e21_V_per_m2": -2.69, "asymmetry": 0.27}}}, "structure": {"cell": {"a": 3.758, "b": 4.148, "c": 10.257}, "sites": [["Y", "2a", 0, 0, 0], ["Sc", "2b", 0.5, 0, 0.2791], ["Si", "2a", 0, 0, 0.7204], ["Si", "2b", 0.5, 0, 0.5657]], "relaxed_in": "r²SCAN", "starting_structure": "a calculated one from the Open Quantum Materials Database"}, "ground_state": {"method": "r²SCAN", "program": "dft", "energy_above_hull_meV_per_atom": 32, "magnetic_order": "none"}, "notes_on_the_results": {"notes": ["At Y, Si1 and Si2, a coarser mesh of k-points may change the gradient by up to a quarter, or by 0.04 × 10²¹ V/m² where it is small.", "Where the asymmetry is near 1, Vzz's sign and axis say little."]}, "run_times": {"this_property": ["r²SCAN single point with electric field gradients, 2 runs (4 atoms): 9 s (4,800 k-points) and 24 s (12,800 k-points) on 16 vCPUs (AMD EPYC)."]}}